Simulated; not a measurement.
{"formula": "LaYZr2O7", "space_group": "Imma", "property": "Seebeck coefficient against doping and temperature", "of": {"carriers": "holes"}, "method": {"name": "Boltzmann equation at a constant relaxation time, on r²SCAN's bands with spin–orbit coupling", "program": "The DFT code and BoltzTraP2 26.3.1", "known_error": "In our only tests with gaps over 1 eV in r²SCAN, on three oxides and TiCoSb, whose gaps reach 2.2 eV, it fell short of all 14 measured coefficients, typically by a third."}, "notes": ["BoltzTraP2 interpolated the bands from 101 k-points that symmetry leaves distinct, and misses further points near the edges by about 2 meV.", "Each mass is that of one parabolic band with as many holes and the same conductivity or Seebeck coefficient.", "The values without an axis are for grains of all orientations side by side.", "While one sign of carrier conducts, the coefficient depends on how the relaxation time changes with energy, and not on its length. The second set of values has scattering in proportion to the density of states, which in doped crystals missed measurements by more, nearly always falling short, and sometimes had the wrong sign.", "Doping only moves the Fermi level in the static crystal's bands, which is crude at 10²¹ per cm³. Phonon drag and polarons are left out, and whether the crystal can be so doped or so heated isn't calculated.", "The remaining notes are on the crystal's structure and ground state.", "The gap in r²SCAN is typically 20 to 30% too narrow, by our tests."], "caution": "Some of these results are doubtful; see the notes after them.", "values": {"net_doping_per_cm3": [1e+18, 1e+19, 1e+20, 1e+21], "seebeck_coefficient_microvolt_per_K": {"300 K": [697, 500, 314, 149], "600 K": [788, 590, 392, 197], "900 K": [820, 621, 423, 224]}, "seebeck_coefficient_with_scattering_by_density_of_states_microvolt_per_K": {"300 K": [514, 318, 141, 53], "600 K": [681, 483, 289, 124], "900 K": [754, 556, 359, 173]}, "seebeck_coefficient_by_axis_microvolt_per_K": {"a": {"300 K": [705, 508, 319, 149], "600 K": [791, 592, 394, 199], "900 K": [821, 623, 424, 226]}, "b": {"300 K": [680, 484, 300, 142], "600 K": [780, 582, 384, 190], "900 K": [814, 616, 417, 219]}, "c": {"300 K": [718, 521, 331, 157], "600 K": [798, 600, 402, 205], "900 K": [826, 627, 429, 230]}}, "conductivity_over_relaxation_time_1e18_per_ohm_m_s": {"300 K": [0.015, 0.15, 1.5, 13], "600 K": [0.0097, 0.097, 0.96, 8.6], "900 K": [0.0069, 0.069, 0.68, 6.3]}, "conductivity_over_relaxation_time_by_axis_1e18_per_ohm_m_s": {"a": {"300 K": [0.013, 0.13, 1.3, 11], "600 K": [0.0087, 0.087, 0.86, 7.8], "900 K": [0.0062, 0.062, 0.62, 5.7]}, "b": {"300 K": [0.021, 0.21, 2.0, 16], "600 K": [0.012, 0.12, 1.2, 10], "900 K": [0.0082, 0.082, 0.81, 7.5]}, "c": {"300 K": [0.012, 0.12, 1.2, 11], "600 K": [0.0084, 0.084, 0.83, 7.7], "900 K": [0.0061, 0.061, 0.61, 5.7]}}, "fermi_level_below_the_valence_band_top_eV": {"300 K": [-0.12, -0.06, 0.0, 0.08], "600 K": [-0.34, -0.22, -0.1, 0.03], "900 K": [-0.58, -0.4, -0.22, -0.03]}, "conductivity_mass_in_electron_masses": {"300 K": [1.8, 1.8, 1.9, 2.3], "600 K": [2.9, 2.9, 2.9, 3.3], "900 K": [4.1, 4.1, 4.1, 4.5]}, "seebeck_mass_in_electron_masses": {"300 K": [4.8, 4.9, 5.3, 6.0], "600 K": [4.9, 4.9, 4.9, 4.7], "900 K": [4.2, 4.2, 4.2, 3.9]}, "highest_power_factor_over_relaxation_time_1e10_W_per_m_K2_s": {"300 K": 28, "600 K": 34, "900 K": 32}, "doping_at_that_power_factor_per_cm3": {"300 K": 9e+20, "600 K": 1e+21, "900 K": 1e+21}, "seebeck_coefficient_at_that_power_factor_microvolt_per_K": {"300 K": 159, "600 K": 197, "900 K": 224}, "gap_of_these_bands_eV": 3.94}, "structure": {"cell": {"a": 7.535, "b": 7.528, "c": 10.673}, "sites": [["La", "4a", 0, 0, 0], ["Y", "4c", 0.25, 0.25, 0.25], ["Zr", "4b", 0, 0, 0.5], ["Zr", "4d", 0.25, 0.25, 0.75], ["O", "4e", 0, 0.25, 0.1372], ["O", "4e", 0, 0.25, 0.4155], ["O", "4e", 0, 0.25, 0.8347], ["O", "16j", 0.2088, 0.037, 0.627]], "relaxed_in": "r²SCAN", "starting_structure": "a guess, made by putting other elements into another crystal's structure, and relaxing or resizing it with learned potentials"}, "ground_state": {"method": "r²SCAN", "program": "dft", "energy_above_hull_meV_per_atom": 32, "magnetic_order": "none"}, "notes_on_the_results": {"notes": ["The bands have a gap of 3.94 eV, against a gap of 3.96 eV without spin–orbit coupling. r²SCAN puts empty f bands too low and filled ones too high, so these results would be unreliable if the narrow f bands of La lay near a band edge, which this calculation doesn't tell.", "Within 0.3 eV of their top, the valence bands have maxima at Γ (one valley), at the zone-boundary point k = (0, 0, 1) (one valley, shared by 2 bands, 0.03 eV lower), at Γ (one valley, 0.05 eV lower), at the zone-boundary point k = (0.5, 0.5, 0) (2 valleys, shared by 2 bands, 0.06 eV lower) and further off at other points. Here k is in the reciprocal axes of the conventional cell. Valleys with a barrier of under 15 meV between them count as one.", "The highest power factor is sought among the dopings of 10¹⁷ to 10²¹ per cm³ that give the coefficient the carriers' own sign, and leave the Fermi level within 0.5 eV of the gap. At 600 and 900 K it is still rising at one of those limits."]}, "run_times": {"this_property": ["r²SCAN+SOC single point with band energies, 3 runs (22 atoms, 3×3×3 k-mesh): from 12 s (bands at 4 k-points) to 62 s (bands at 102 k-points) on 16 vCPUs (Intel Xeon), summing to 1.9 min.", "BoltzTraP2, band interpolation and Boltzmann transport (22 atoms, 20 bands, 101 irreducible k-points): 10 s on 4 vCPUs (AMD EPYC).", "BoltzTraP2, band interpolation and search for valleys (22 atoms, 20 bands, 101 irreducible k-points): 4 s on 4 vCPUs (AMD EPYC).", "Together these used 31 vCPU-minutes."]}}